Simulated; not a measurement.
{"material": "amorphous SiO₂/largely crystalline HfO₂ with an oxide layer of 50% Be and 50% C, at 3.6×10¹⁴ cations/cm²", "family": "thinner and thicker dipole layers between amorphous silica and largely crystalline hafnia", "design": {"dopant": "Be", "codopant": "C", "share": 50, "cations": 4}, "added_cations_1e14_per_cm2": {"Be": 1.81, "C": 1.81}, "method": "Learned potentials made this structure. NEP89 quenched the two films, and PET-MAD relaxed them, and then, with every mass set to 25 u, melted the middle of the stack at 5000 K, held it at 3200 K for 4.5 ps, cooled it to 1400 K in 9 ps and then to 100 K, and relaxed it. r²SCAN at 500 eV (PAW, Γ point, dipole correction) then relaxed it for up to 12 steps, towards 0.12 eV/Å. Atoms tagged 0 stayed where the potentials put them, and those tagged 2 moved as one body. The undoped stacks' and crystalline oxides' values were calculated beforehand in the DFT code, with the same PAW files. A threshold shift is the vacuum step of a blank, which is the same stack with a layer of HfO₂, less this stack's. In trials with C alone, at eight cations a cell, no chain of bonds joined the silica to the hafnia in 12 of 16 cells. The shift of such a cell is that of two separate faces with the oxide between them, and not of a bonded gate stack. About half of the carbon was free CO₂. The blank's layer has as many cations as this one. What HSE06 adds to the blank is taken from a blank with eight. No cell was tested for whether bonds still join the silica to the hafnia.", "check_against_measurements": "At this dose the method failed its check. With La, Al and Y, mean shifts from the blank were 0.165 V off, where predicting no shift gives 0.166, though the three came out in the measured order. From the stack with no layer, which wasn't the check's zero, they were 0.05 V off. The measured values were interpolated or scaled from other doses, and the other elements and quantities are unchecked at this one. No measured shift was compared for Be. No measured shift was compared for C.", "limits": "There is no silicon channel, gate metal or fixed charge, and the layer was put at the interface by hand. The potentials have no explicit long-range electrostatics. PET-MAD's energies favour large dipoles more than r²SCAN's do, so it probably exaggerates differences between layers. The slab's free faces can set its gap. The melt's height is fixed by an assumed volume for each oxide, which the added thickness mostly repeats.", "note": "This is one small glass. Its step scatters from glass to glass by 0.6 to 1.2 V, depending on the layer, so only the mean of many is a prediction. A state's shares are as the DFT code divides it among the atoms, and another division would give other shares.", "zero_of_the_shifts": "The blank only adds HfO₂ to HfO₂, which should shift nothing, yet its vacuum step lies 0.21 ± 0.05 V from that of the stack with no layer, for an unknown cause. So the zero of these shifts is unsure by about that much, and those from the blank were mostly more negative than the measured ones. This layer's mean shift is negative from the blank and positive from the stack with no layer, so the calculation doesn't show which way it moves a threshold.", "threshold_shift_of_all_cells_V": {"mean": -0.078, "standard_error": 0.097, "cells": 120, "mean_from_the_stack_with_no_layer": 0.145}, "r2SCAN": {"vacuum_step_hafnia_less_silica_eV": -0.726, "slab_gap_eV": 3.882, "highest_filled_state_shares": {"Si": 0.0, "O": 0.95, "Hf": 0.05, "Be": 0.0, "C": 0.0}, "lowest_empty_state_shares": {"Si": 0.0, "O": 0.38, "Hf": 0.55, "Be": 0.0, "C": 0.06}, "threshold_shift_V": -0.506, "largest_force_left_eV_per_angstrom": 0.065, "dopants": {"Be": {"effective_coordination_number": 2.92, "oxygen_bond_angstrom": 1.529, "share_of_its_oxygens_on_Si": 0.83, "share_of_its_oxygens_on_Hf": 0.5}, "C": {"effective_coordination_number": 2.47, "oxygen_bond_angstrom": 1.217, "share_of_its_oxygens_on_Si": 0.0, "share_of_its_oxygens_on_Hf": 0.6}}, "Si_O_Si_bridges": 42, "oxygens_on_one_Si": 12, "O_O_bonds": 0}, "structure_from_the_learned_potentials": {"cell_angstrom": [10.5, 10.5, 28.0], "elements": "Si Si O O Si O Si O Si Si O O O O O O Si O O Si O O Si O O O O O Si O O O O Si O O Si Si O O Si O Si Si O O Si Si O O O O O O Si O O O O O O O Si O O Si O Si Si O O Si O O O Hf Hf O Hf Hf O Hf Hf O O O O O O Hf O O O O O O O O O Hf Hf O O O Hf Hf O O O Hf O O O O Hf O Hf O O Hf Hf O Hf Hf Hf Hf O O O O O Hf O Hf O O O O O Hf O O O Hf O Be O Be C C O O O O", "tags": "1010111100011110001000011011000000011001111000111010100111000110000100011122122211121221221112212221211211121222212111221211212111222211212111221111111111", "positions_angstrom": [[0.972, 2.502, 12.333], [3.743, 7.962, 6.364], [9.79, 7.742, 13.627], [6.683, 7.696, 8.259], [9.075, 3.69, 13.713], [1.225, 7.718, 9.757], [9.396, 0.84, 14.973], [2.716, 5.619, 9.41], [7.82, 4.75, 7.417], [2.595, 2.684, 7.693], [5.491, 1.182, 6.53], [2.908, 0.004, 14.852], [7.245, 7.128, 15.679], [6.302, 0.171, 13.308], [5.829, 9.968, 10.746], [7.615, 5.301, 8.935], [2.109, 6.927, 8.673], [10.08, 1.79, 8.529], [6.004, 6.689, 10.666], [6.416, 6.373, 9.143], [4.412, 10.348, 8.492], [3.906, 3.559, 8.012], [4.159, 0.345, 6.956], [3.943, 9.623, 12.51], [6.082, 8.142, 12.823], [9.396, 4.462, 7.253], [4.726, 2.912, 12.891], [4.209, 1.479, 10.706], [6.806, 7.455, 6.647], [1.114, 6.364, 7.541], [6.284, 1.548, 9.026], [2.072, 2.208, 9.129], [2.573, 7.153, 5.512], [4.028, 4.717, 9.133], [5.128, 5.672, 8.48], [0.504, 1.502, 11.129], [0.018, 8.793, 9.632], [6.64, 1.864, 7.461], [7.368, 5.939, 6.391], [2.354, 3.176, 11.817], [2.896, 9.326, 13.686], [10.21, 3.533, 12.537], [10.311, 9.067, 12.851], [9.496, 8.738, 6.719], [3.752, 9.564, 6.064], [1.523, 3.654, 7.02], [5.566, 9.675, 12.319], [0.756, 1.304, 9.541], [4.466, 4.081, 10.548], [0.493, 5.216, 5.324], [9.384, 5.266, 14.222], [6.892, 3.44, 7.184], [1.292, 1.835, 13.773], [9.544, 8.254, 8.28], [1.056, 6.641, 5.949], [8.124, 6.388, 12.102], [9.963, 8.967, 11.21], [0.775, 10.196, 9.287], [3.296, 7.754, 7.928], [2.926, 1.389, 6.802], [8.011, 1.134, 7.064], [3.557, 8.165, 14.68], [3.933, 2.879, 11.501], [10.473, 7.84, 5.766], [5.292, 7.533, 6.031], [9.605, 1.288, 7.035], [10.063, 10.273, 6.654], [5.176, 0.589, 9.745], [0.107, 3.94, 6.316], [7.954, 8.522, 6.177], [10.096, 2.412, 5.927], [6.583, 6.679, 12.156], [7.506, 3.658, 13.424], [1.938, 5.442, 14.883], [1.965, 4.024, 20.859], [8.684, 0.523, 22.241], [1.904, 1.751, 15.662], [4.683, 7.529, 20.666], [3.438, 0.525, 22.251], [6.098, 2.275, 21.14], [8.18, 10.43, 17.976], [3.951, 9.676, 16.418], [5.71, 3.802, 14.313], [9.935, 4.027, 20.655], [5.327, 0.462, 17.262], [9.934, 0.526, 20.659], [4.734, 2.279, 22.617], [6.031, 9.074, 19.044], [4.683, 0.529, 20.663], [0.851, 5.775, 21.141], [8.898, 2.409, 18.068], [1.439, 9.119, 13.062], [9.386, 2.462, 14.747], [9.932, 7.526, 20.656], [1.964, 7.527, 20.861], [2.804, 0.644, 17.319], [9.982, 2.278, 22.615], [7.542, 9.276, 22.665], [7.541, 5.771, 22.67], [7.124, 1.768, 17.338], [6.098, 9.275, 21.143], [4.736, 5.31, 15.531], [5.795, 5.796, 13.311], [2.291, 2.276, 22.676], [10.434, 7.531, 18.477], [10.032, 0.631, 18.465], [0.752, 2.144, 19.025], [2.292, 9.276, 22.675], [0.499, 9.39, 18.936], [3.436, 7.526, 22.253], [7.213, 0.525, 20.849], [4.684, 4.033, 20.665], [1.963, 0.526, 20.863], [3.51, 2.896, 15.418], [0.851, 2.275, 21.144], [6.062, 2.164, 18.98], [5.429, 7.131, 14.892], [8.529, 7.587, 17.907], [9.983, 9.272, 22.615], [8.687, 7.522, 22.242], [9.128, 6.43, 15.947], [7.54, 2.273, 22.664], [4.193, 1.396, 18.704], [7.02, 8.856, 17.493], [0.85, 9.275, 21.144], [10.378, 3.902, 18.317], [7.214, 4.025, 20.85], [9.706, 10.381, 13.67], [0.633, 5.703, 18.996], [5.871, 9.269, 15.546], [7.21, 7.523, 20.857], [3.436, 4.025, 22.252], [9.982, 5.773, 22.612], [8.686, 4.023, 22.24], [3.694, 3.197, 18.225], [1.308, 3.525, 16.79], [4.733, 5.776, 22.627], [7.879, 0.48, 15.493], [2.29, 5.776, 22.672], [3.232, 4.333, 16.757], [3.314, 6.169, 17.851], [6.412, 2.934, 15.958], [4.735, 9.278, 22.621], [6.096, 5.773, 21.148], [0.255, 7.329, 16.548], [6.69, 10.341, 14.707], [2.211, 6.189, 12.711], [9.194, 6.446, 13.118], [3.656, 7.338, 17.598], [2.076, 5.819, 13.791], [10.492, 0.694, 16.234], [9.168, 4.922, 17.115], [4.819, 7.621, 17.015], [2.921, 8.369, 17.768]]}, "structure_after_r2SCAN": {"cell_angstrom": [10.5, 10.5, 28.0], "elements": "Si Si O O Si O Si O Si Si O O O O O O Si O O Si O O Si O O O O O Si O O O O Si O O Si Si O O Si O Si Si O O Si Si O O O O O O Si O O O O O O O Si O O Si O Si Si O O Si O O O Hf Hf O Hf Hf O Hf Hf O O O O O O Hf O O O O O O O O O Hf Hf O O O Hf Hf O O O Hf O O O O Hf O Hf O O Hf Hf O Hf Hf Hf Hf O O O O O Hf O Hf O O O O O Hf O O O Hf O Be O Be C C O O O O", "tags": "1010111100011110001000011011000000011001111000111010100111000110000100011122122211121221221112212221211211121222212111221211212111222211212111221111111111", "positions_angstrom": [[1.044, 2.478, 12.215], [3.743, 7.962, 6.364], [9.894, 7.693, 13.513], [6.683, 7.696, 8.259], [9.125, 3.677, 13.479], [1.241, 7.719, 9.753], [9.545, 0.836, 14.758], [2.714, 5.612, 9.405], [7.82, 4.75, 7.417], [2.595, 2.684, 7.693], [5.491, 1.182, 6.53], [3.087, -0.031, 14.663], [7.454, 7.194, 15.535], [6.349, 0.231, 13.167], [5.942, 9.943, 10.64], [7.615, 5.301, 8.935], [2.109, 6.927, 8.673], [10.08, 1.79, 8.529], [5.984, 6.716, 10.641], [6.416, 6.373, 9.143], [4.412, 10.348, 8.492], [3.906, 3.559, 8.012], [4.159, 0.345, 6.956], [4.051, 9.537, 12.337], [6.272, 8.181, 12.742], [9.396, 4.462, 7.253], [4.805, 2.862, 12.784], [4.215, 1.423, 10.671], [6.806, 7.455, 6.647], [1.114, 6.364, 7.541], [6.284, 1.548, 9.026], [2.072, 2.208, 9.129], [2.573, 7.153, 5.512], [4.028, 4.717, 9.133], [5.128, 5.672, 8.48], [0.564, 1.414, 11.083], [0.042, 8.787, 9.578], [6.64, 1.864, 7.461], [7.368, 5.939, 6.391], [2.413, 3.178, 11.718], [3.026, 9.257, 13.539], [10.296, 3.518, 12.347], [10.427, 9.025, 12.736], [9.496, 8.738, 6.719], [3.752, 9.564, 6.064], [1.523, 3.654, 7.02], [5.672, 9.667, 12.208], [0.778, 1.267, 9.496], [4.526, 4.061, 10.508], [0.493, 5.216, 5.324], [9.436, 5.243, 13.979], [6.892, 3.44, 7.184], [1.362, 1.805, 13.64], [9.544, 8.254, 8.28], [1.056, 6.641, 5.949], [8.26, 6.464, 11.861], [9.994, 8.964, 11.135], [0.812, 10.171, 9.193], [3.296, 7.754, 7.928], [2.926, 1.389, 6.802], [8.011, 1.134, 7.064], [3.711, 8.109, 14.503], [3.985, 2.845, 11.428], [10.473, 7.84, 5.766], [5.292, 7.533, 6.031], [9.605, 1.288, 7.035], [10.063, 10.273, 6.654], [5.204, 0.565, 9.72], [0.107, 3.94, 6.316], [7.954, 8.522, 6.177], [10.096, 2.412, 5.927], [6.724, 6.722, 12.051], [7.58, 3.636, 13.106], [2.187, 5.292, 14.362], [2.288, 4.111, 20.48], [9.007, 0.61, 21.862], [2.114, 1.759, 15.469], [5.006, 7.616, 20.287], [3.761, 0.612, 21.872], [6.422, 2.362, 20.761], [8.448, 10.567, 17.755], [4.139, 9.686, 16.25], [5.842, 3.804, 14.122], [10.258, 4.114, 20.276], [5.49, 0.57, 16.976], [10.257, 0.613, 20.28], [5.057, 2.366, 22.238], [6.4, 9.076, 18.623], [5.006, 0.616, 20.284], [1.174, 5.862, 20.762], [9.13, 2.516, 17.788], [1.552, 9.054, 12.943], [9.4, 2.437, 14.515], [10.256, 7.614, 20.277], [2.287, 7.614, 20.482], [2.977, 0.654, 17.115], [10.305, 2.365, 22.236], [7.865, 9.363, 22.286], [7.864, 5.858, 22.291], [7.371, 1.831, 17.096], [6.422, 9.362, 20.764], [4.921, 5.304, 15.369], [5.999, 5.817, 13.208], [2.614, 2.363, 22.297], [11.024, 7.639, 18.032], [10.306, 0.719, 18.171], [1.031, 2.249, 18.662], [2.615, 9.363, 22.296], [0.844, 9.53, 18.589], [3.759, 7.613, 21.874], [7.536, 0.612, 20.47], [5.007, 4.12, 20.286], [2.286, 0.613, 20.484], [3.724, 2.88, 15.203], [1.174, 2.362, 20.765], [6.27, 2.297, 18.646], [5.615, 7.141, 14.783], [9.102, 7.824, 17.433], [10.306, 9.359, 22.236], [9.01, 7.609, 21.863], [9.427, 6.556, 15.661], [7.863, 2.36, 22.285], [4.395, 1.498, 18.413], [7.445, 8.963, 17.104], [1.173, 9.362, 20.765], [10.58, 3.998, 18.01], [7.537, 4.112, 20.471], [9.825, 10.349, 13.49], [0.937, 5.765, 18.637], [6.019, 9.274, 15.362], [7.533, 7.61, 20.478], [3.759, 4.112, 21.873], [10.305, 5.86, 22.233], [9.01, 4.11, 21.861], [3.845, 3.28, 17.95], [1.475, 3.567, 16.44], [5.056, 5.863, 22.248], [8.052, 0.365, 15.311], [2.613, 5.863, 22.293], [3.374, 4.376, 16.475], [3.468, 6.139, 17.656], [6.657, 2.938, 15.675], [5.058, 9.365, 22.242], [6.419, 5.86, 20.769], [0.726, 7.227, 16.129], [6.799, 10.362, 14.53], [2.433, 6.282, 12.279], [9.292, 6.416, 12.916], [3.762, 7.312, 17.379], [2.316, 5.79, 13.315], [10.671, 0.718, 15.974], [9.397, 5.03, 16.803], [4.893, 7.643, 16.812], [2.965, 8.31, 17.542]]}, "run_times": ["melt and quench of 2 cells with the learned potential PET-MAD, 64 runs (154 atoms): 2,190 to 4,213 s each on 4 vCPUs (AMD EPYC, Intel Xeon).", "r²SCAN relaxation, 121 runs (154 atoms): 111 to 4,008 s each on 16 vCPUs (AMD EPYC, Intel Xeon).", "HSE06 single point, 4 runs (154 atoms): 328 to 388 s each on 16 vCPUs (AMD EPYC)."]}